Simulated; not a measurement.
{"formula": "CaAl2Se4", "space_group": "I422", "property": "band gap", "method": {"name": "HSE06, without phonons or spin–orbit coupling, but for the values that name the coupling", "program": "dft", "known_error": "In our tests on 150 semiconductors to which it gave 1 to 4 eV, HSE06 missed the measured gap by 0.3 eV on average, and was up to about 1 eV too narrow in ionic ones."}, "notes": ["HSE06's band edges were sought on its k-mesh, at points where the ground state's bands lie at or near their edges, and where its own levels pointed to a narrower gap. So a place that symmetry doesn't fix is usually taken from those bands, and is only rough.", "Coordinates of k are in the reciprocal axes of the conventional cell."], "caution": "The crystal's structure or ground state is in some doubt; see the notes after the results.", "structure": {"cell": {"a": 7.521, "c": 6.156}, "sites": [["Ca", "2a", 0, 0, 0], ["Al", "4c", 0, 0.5, 0], ["Se", "8j", 0.1723, 0.6723, 0.25]], "relaxed_in": "r²SCAN+rVV10", "starting_structure": "a calculated one from the Alexandria database"}, "values": {"band_gap_eV": 3.74, "gap_type": "indirect", "valence_top_at": "near k = (0.28, 0.28, 0)", "conduction_bottom_at": "near k = (0, 0, 0.55)", "least_direct_gap_eV": 3.86, "least_direct_gap_at": "Γ", "band_gap_with_spin_orbit_eV": 3.72}, "ground_state": {"method": "r²SCAN+rVV10", "program": "dft", "energy_above_hull_meV_per_atom": 29, "band_gap_eV": 3.26, "magnetic_order": "none"}, "notes_on_the_results": {"notes": ["The gap with spin–orbit coupling is HSE06's, less the 0.02 eV that the coupling takes from the gap in r²SCAN on this structure.", "The remaining notes are on the crystal's structure and ground state.", "The crystal lies 29 meV per atom above another structure of this formula, one from OQMD in space group Fddd."]}, "run_times": {"this_property": ["HSE06 single point with band energies (7 atoms, 3×3×3 k-mesh, bands at 9 k-points): 11 s on 16 vCPUs (AMD EPYC).", "r²SCAN single point, 2 runs (7 atoms): 8 s (45 k-points) and 11 s (6×6×6 k-mesh) on 4 vCPUs (AMD EPYC).", "r²SCAN single point with band energies, 2 runs (7 atoms, 45 k-points): 11 s (bands at 36 k-points) and 22 s (bands at 61 k-points) on 4 vCPUs (AMD EPYC).", "r²SCAN+SOC single point with band energies (7 atoms, 45 k-points, with a search for the band edges over many further k-points): 15 s on 16 vCPUs (AMD EPYC).", "Together these used 10 vCPU-minutes.", "Of these, the runs added for a study of the band edges with spin–orbit coupling (methods run: r²SCAN, r²SCAN+SOC) used 7.5 vCPU-minutes.", "A calculation may also rest on runs that weren't added for it."]}}